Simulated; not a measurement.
{"formula": "K3NaV2Cl9", "space_group": "C2/m", "property": "effective masses", "method": {"name": "r²SCAN+U+rVV10 without spin–orbit coupling or phonons, as the bare bands' conductivity masses, averaged over each edge's carriers at 300 K", "program": "The DFT code and BoltzTraP2 26.3.1"}, "notes": ["A carrier's mass is the harmonic mean over directions.", "The distance to the next band is the least at one k-point, among the states within 0.1 eV of the edge.", "The moments are held in their order, which a real crystal may have lost at 300 K. Another order, even of nearly the same energy, can halve or double a heavy mass.", "Values are capped at 50 mₑ. A heavier mass is only rough, and the interpolation's noise can make it far too light.", "These masses can depend strongly on the U, and with the same U two codes differed by a quarter in one of our tests. Real carriers in such a crystal may hop as small polarons, which are left out.", "The remaining notes are on the crystal's structure and ground state.", "In our tests on five chlorides and bromides, the gap in r²SCAN with a U was up to 1.5 eV too narrow.", "r²SCAN+U+rVV10 can choose the wrong magnetic order, or give one to a crystal that really has none.", "With a U, an order of the d orbitals can distort a crystal far more than it really does."], "caution": "Some of these results are doubtful; see the notes after them.", "values": {"electron_mass_mₑ": 12, "electron_masses_by_direction_mₑ": {"at 19° from [101]": 4.7, "along b": 33, "along [10−1]": "over 50"}, "electron_density_of_states_mass_mₑ": 8.4, "effective_density_of_conduction_states_at_300_K_per_cm3": 6.1e+20, "distance_to_the_next_conduction_band_of_its_spin_eV": 2.01, "hole_mass_mₑ": 8.5, "hole_masses_by_direction_mₑ": {"at 17° from [101]": 3.4, "along b": 23, "at 2° from [10−1]": "over 50"}, "hole_density_of_states_mass_mₑ": 7.5, "effective_density_of_valence_states_at_300_K_per_cm3": 5.2e+20, "distance_to_the_next_valence_band_of_its_spin_eV": 0.4}, "structure": {"cell": {"a": 12.105, "b": 7.058, "c": 8.674, "beta": 90.51}, "sites": [["K", "2a", 0, 0, 0], ["K", "4i", 0.3318, 0, 0.3489], ["Na", "2c", 0, 0, 0.5], ["V", "4i", 0.3351, 0, 0.837], ["Cl", "2b", 0, 0.5, 0], ["Cl", "4e", 0.25, 0.25, 0], ["Cl", "4i", 0.1735, 0, 0.6821], ["Cl", "8j", 0.0861, 0.2591, 0.3194]], "relaxed_in": "r²SCAN+U+rVV10 (U = 1 eV on V)", "starting_structure": "a calculated one from the Alexandria database"}, "ground_state": {"method": "r²SCAN+U+rVV10", "program": "dft", "energy_above_hull_meV_per_atom": 40, "magnetic_order": "antiferromagnetic", "kind_of_order_is_decided_in_this_method": false}, "notes_on_the_results": {"notes": ["Electrons: 4.68 mₑ at 19° from [101], 33.0 along b and 1600 along [10−1], with a harmonic mean of 12.3. Their density-of-states mass, with all bands and valleys, is 8.37 mₑ. At the edge's own wavevector, the next band of its spin lies 2.02 eV higher. Among the states within 0.1 eV of the edge, that vertical distance falls to about 2.01 eV.", "Holes: 3.41 mₑ at 17° from [101], 23.0 along b and 61 at 2° from [10−1], with a harmonic mean of 8.49. Their density-of-states mass, with all bands and valleys, is 7.55 mₑ. At the edge's own wavevector, the next band of its spin lies 0.57 eV lower. Among the states within 0.1 eV of the edge, that vertical distance falls to about 0.40 eV.", "The gap of these bands, 0.17 eV, is well under HSE06's, 0.36, but HSE06 can overstate the gaps of such compounds, so either may be the nearer.", "The real crystal may be a metal, without these band edges.", "The magnetic cell is twice as large as the crystal's primitive cell. That folds the bands, so the next band can be the same one, brought from another wavevector.", "The remaining notes are on the crystal's structure and ground state.", "The crystal's relaxation began in space group P-3m1 with 15 atoms in the primitive cell, and didn't keep that symmetry.", "The magnetic order is undecided, since a last start reached a state below the one that is given, and no other orders were tried there.", "Relaxed from bonds that are long and short in turn from ion to ion, which the starting structure's symmetry forbids, the crystal reaches a state with parallel spins that lies 41 meV per V below the state that is given. That shifts atoms by up to 0.54 Å, and the gain includes any tilts or other moves that come with it. So it would distort, and the values are the undistorted crystal's."], "on_the_method": {"known_error": "We have no test on magnets or on bands as narrow as its electrons' and holes', whose masses depend strongly on the functional and the U, and whose real carriers often hop as small polarons."}}, "run_times": {"this_property": ["r²SCAN+U+rVV10 single point with band energies, 5 runs (30 atoms, 144 k-points, spin-polarised): from 67 s (bands at 5 k-points) to 5.7 min (bands at 320 k-points) on 16 vCPUs (Intel Xeon), summing to 15 min.", "BoltzTraP2, band interpolation and Boltzmann transport (30 atoms, 6 bands, 159 irreducible k-points): 3 s on 4 vCPUs (AMD EPYC).", "Together these used 4.0 vCPU-hours."]}}